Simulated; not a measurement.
{"reaction": "MoCl4(thf)2 → MoCl3(thf)2 + Cl", "what": "Loss of Cl from tetrachlorobis(tetrahydrofuran)molybdenum as a radical, in the gas", "ligands": {"thf": "tetrahydrofuran"}, "about": "Each species is calculated as one uncharged molecule in vacuum, in its lowest form found, whatever its form in a real solid, liquid or vapour. Molecules are chosen to fill series, and some have never been made.", "series": ["Loss of Cl from MoCl4Z2 (Z neutral) as a radical, in the gas"], "method": {"program": "The DFT code, in Gaussian basis sets, with all electrons and scalar relativity (X2C).", "structures": "Shapes, conformers and spins were searched with the learned potential OrbMol-v2. The lowest few of each spin were then relaxed in PBE0-D3(BJ), which also gave the harmonic vibrations. That used x2c-TZVPPall on C and H, and the energies' basis on other atoms.", "energies": "Single points on those structures, each with a search for lower electronic states, in x2c-TZVPPall (quadruple zeta from K on) with added diffuse functions, and with no counterpoise correction. Open shells are unrestricted, and so is a singlet where that lowers it. Each species has the spin that is lowest in ωB97M-V, which is the main method. ωB97M(2) is a double hybrid. Its second-order term can fail badly for a partly filled d shell, above all in the first row.", "thermal_terms": "An ideal gas at 1 bar, of rigid rotors with PBE0-D3(BJ)'s unscaled harmonic vibrations. The entropy of modes under about 100 cm⁻¹ is damped by Grimme's formula. Only one conformer counts, so entropies and free energies of floppy molecules are rough. All the methods share these terms, and the spin–orbit shift.", "charges_and_bond_orders": "Intrinsic charges and spin populations come from the DFT code's own form of intrinsic atomic orbitals, and bond orders are Wiberg–Mayer indices in similar orbitals.", "spin_orbit_coupling": "Its shift is that of self-consistent two-component PBE0, in a triple-zeta basis with spin–orbit core potentials on heavy atoms. A light degenerate radical has its first-order lowering instead, and a free F, Cl or Br atom has its hydride's shift plus that lowering (an atom's from the DFT code's built-in PBE atom)."}, "check_against_measurements": "On 30 measured transition metals' bond enthalpies (nearly all to F, Cl or methyl, and none of them to Zr or Hf), ωB97M-V is off by a mean of 18 kJ/mol (4.8%), and passes the marks that were set beforehand. Its changes between like molecules are 23% off, and 47 of the 49 clear ones have the right sign. The other methods' mean errors are PBE0-D3(BJ) 3.7%, r²SCAN-D4 6.2%, ωB97M(2) 5.3%, CCSD(T) 3.8% on 25. CCSD(T)'s leaves out 1 case with a free Cu atom or opposed spins, withheld by a rule made after this check showed that such values can be far off.", "check_of_the_search": "Of 139 random reactions that were searched again, with 2.5 times the effort and other random starts, 0 of 263 species and 2 of 32 saddles came out over 4 kJ/mol lower. The largest fall in a barrier was 41 kJ/mol (13%). The reaction enthalpies moved by a mean of 0.1 kJ/mol (0.04%). That leaves out 1 whose repeat hadn't ended.", "products_less_reactants": {"enthalpy_at_298_K_kJ_per_mol": {"ωB97M-V": 276.7, "PBE0-D3(BJ)": 290.7, "r²SCAN-D4": 310.7, "ωB97M(2)": 291.8}, "agreement": "The 4 values agree on its sign. They span 34 kJ/mol, or 12% of ωB97M-V's.", "its_parts_kJ_per_mol": {"ωB97M-V electronic energy": 281.9, "spin–orbit shift": -3.0, "PBE0-D3(BJ) zero-point energy": -5.5, "heating to 298 K": 3.3}, "PBE0-D3(BJ)_entropy_at_298_K_J_per_mol_K": 158, "ωB97M-V_Gibbs_energy_at_1_bar_kJ_per_mol": {"298 K": 230, "500 K": 199, "700 K": 169}, "D3(BJ)_dispersion's_part_of_PBE0's_value_kJ_per_mol": 15.3}, "the_broken_bond_in_PBE0-D3(BJ)": {"ligand": "Cl", "distances_Å": {"Mo–Cl": 2.358}, "bond_order": 0.71, "relaxed_force_constant_N_per_m": 158, "ligand's_intrinsic_charge_e": -0.46, "ligand's_Bader_charge_e": -0.6, "electronic_energy_to_part_the_unrelaxed_fragments_kJ_per_mol": 342, "their_relaxation_afterwards_kJ_per_mol": {"the rest": -46, "the ligand": 0}}, "ceilings_on_the_rate": {"method": "A rough ceiling, as no path was searched: the equilibrium constant, times the rate at which the two products would rejoin if every collision of hard spheres 5 Å across did so, and at most kT/h. A barrier to rejoining, a change of spin or the need to line up makes the real rate lower, perhaps by powers of ten. It's the forward rate alone, in the high-pressure limit, so a small molecule at a reactor's pressure can be far slower, and a surface far faster. The rates aren't checked against measurements, and an error of 10 kJ/mol changes one 8-fold at 300 °C. The methods share their entropies, whose error can be tenfold too, and isn't in the spread.", "200 °C": {"log10_of_the_rate_per_s": {"ωB97M-V": -12.6, "PBE0-D3(BJ)": -14.1, "r²SCAN-D4": -16.3, "ωB97M(2)": -14.3}, "spread_across_methods_in_powers_of_ten": 3.7, "in_ωB97M-V": {"set_by": "the products' parting", "ΔH_kJ_per_mol": 277, "log10_of_the_prefactor_of_exp(−ΔH/RT)_per_s": 17.9}}, "300 °C": {"log10_of_the_rate_per_s": {"ωB97M-V": -7.4, "PBE0-D3(BJ)": -8.6, "r²SCAN-D4": -10.5, "ωB97M(2)": -8.7}, "spread_across_methods_in_powers_of_ten": 3.1, "in_ωB97M-V": {"set_by": "the products' parting", "ΔH_kJ_per_mol": 277, "log10_of_the_prefactor_of_exp(−ΔH/RT)_per_s": 17.8}}, "400 °C": {"log10_of_the_rate_per_s": {"ωB97M-V": -3.7, "PBE0-D3(BJ)": -4.8, "r²SCAN-D4": -6.3, "ωB97M(2)": -4.9}, "spread_across_methods_in_powers_of_ten": 2.6, "in_ωB97M-V": {"set_by": "the products' parting", "ΔH_kJ_per_mol": 276, "log10_of_the_prefactor_of_exp(−ΔH/RT)_per_s": 17.8}}}, "species": [{"species": "MoCl4(thf)2", "name": "tetrachlorobis(tetrahydrofuran)molybdenum", "formula": "C8H16Cl4MoO2", "spin": "triplet", "⟨S²⟩_in_ωB97M-V": 2.01, "spins_tried": ["singlet", "triplet"], "electronic_energies_of_other_low_spins_over_this_one_kJ_per_mol": {"broken-symmetry singlet (a mixture of spins, with ⟨S²⟩ = 0.91 in ωB97M-V)": {"ωB97M-V": 27.5, "PBE0-D3(BJ)": 28.6, "r²SCAN-D4": 30.6, "ωB97M(2)": 25.9}}, "starts_relaxed": {"by the learned potential": 66, "by DFT, until clearly higher": 4}, "in_PBE0-D3(BJ)": {"bonds_to_the_centre": [{"ligand": "Cl", "count": 4, "distances_Å": {"Mo–Cl": 2.357}, "bond_order": 0.71, "relaxed_force_constant_N_per_m": 158, "ligand's_intrinsic_charge_e": -0.46}, {"ligand": "thf", "count": 2, "distances_Å": {"Mo–O": 2.054}, "bond_order": 0.48, "relaxed_force_constant_N_per_m": 179, "ligand's_intrinsic_charge_e": 0.28}], "angles_degrees": {"Cl–Mo–Cl": [89, 91, 180], "Cl–Mo–O": [90], "O–Mo–O": [180]}, "centre's_charge_e": {"intrinsic": 1.27, "Bader": 2.08}, "centre's_intrinsic_spin_population": 1.8, "dipole_moment_D": 0.01, "highest_filled_level_eV": -6.14, "orbital_gap_eV": 2.59, "zero_point_energy_kJ_per_mol": 642.9, "entropy_at_298_K_J_per_mol_K": 593, "strongest_harmonic_infrared_bands_[cm⁻¹,km/mol]": [[285, 68], [363, 285], [896, 433], [1050, 89], [3079, 53]], "atoms_Å": "Mo 0.000 0.000 0.000; Cl -2.013 1.199 -0.259; Cl -1.238 -1.864 0.728; Cl 1.237 1.864 -0.729; Cl 2.014 -1.198 0.260; C 0.715 0.766 4.205; C -0.136 1.980 3.851; C 0.004 2.052 2.349; O 0.142 0.661 1.940; C 0.395 -0.198 3.088; H 1.776 1.024 4.195; H 0.473 0.343 5.180; H -1.178 1.814 4.129; H 0.206 2.897 4.328; H -0.857 2.453 1.817; H 0.907 2.566 2.020; H -0.517 -0.772 3.256; H 1.202 -0.872 2.806; C -0.731 -0.768 -4.201; C 0.127 -1.978 -3.853; C 0.001 -2.051 -2.350; O -0.144 -0.661 -1.940; C -0.406 0.198 -3.086; H -1.791 -1.030 -4.180; H -0.500 -0.344 -5.177; H 1.167 -1.807 -4.140; H -0.214 -2.897 -4.328; H 0.869 -2.446 -1.826; H -0.896 -2.572 -2.014; H -1.211 0.870 -2.799; H 0.504 0.772 -3.261"}}, {"species": "MoCl3(thf)2", "name": "trichlorobis(tetrahydrofuran)molybdenum", "formula": "C8H16Cl3MoO2", "spin": "quartet", "⟨S²⟩_in_ωB97M-V": 3.763, "spins_tried": ["doublet", "quartet"], "electronic_energies_of_other_low_spins_over_this_one_kJ_per_mol": {"broken-symmetry doublet (a mixture of spins, with ⟨S²⟩ = 1.15 in ωB97M-V)": {"ωB97M-V": 49.8, "PBE0-D3(BJ)": 54.7, "r²SCAN-D4": 59.8, "ωB97M(2)": 46.3}}, "starts_relaxed": {"by the learned potential": 66, "by DFT, until clearly higher": 4}, "in_PBE0-D3(BJ)": {"bonds_to_the_centre": [{"ligand": "Cl", "count": 2, "distances_Å": {"Mo–Cl": 2.371}, "bond_order": 0.67, "relaxed_force_constant_N_per_m": 164, "ligand's_intrinsic_charge_e": -0.54}, {"ligand": "Cl", "count": 1, "distances_Å": {"Mo–Cl": 2.318}, "bond_order": 0.84, "relaxed_force_constant_N_per_m": 200, "ligand's_intrinsic_charge_e": -0.44}, {"ligand": "thf", "count": 2, "distances_Å": {"Mo–O": 2.152}, "bond_order": 0.36, "relaxed_force_constant_N_per_m": 138, "ligand's_intrinsic_charge_e": 0.2}], "angles_degrees": {"Cl–Mo–Cl": [104, 151], "Cl–Mo–O": [89, 90, 91], "O–Mo–O": [180]}, "centre's_charge_e": {"intrinsic": 1.14, "Bader": 1.75}, "centre's_intrinsic_spin_population": 2.75, "dipole_moment_D": 0.39, "highest_filled_level_eV": -5.34, "orbital_gap_eV": 3.46, "zero_point_energy_kJ_per_mol": 637.4, "entropy_at_298_K_J_per_mol_K": 585, "strongest_harmonic_infrared_bands_[cm⁻¹,km/mol]": [[356, 107], [887, 257], [1062, 145], [3075, 64], [3139, 55]], "atoms_Å": "Mo 0.000 0.000 0.000; Cl 1.678 -1.042 1.311; Cl -1.334 -1.751 -0.728; Cl -1.001 1.932 -0.941; C 1.945 -1.748 -3.398; C 1.811 -0.355 -3.999; C 0.876 0.315 -3.022; O 1.258 -0.227 -1.731; C 2.009 -1.463 -1.913; H 2.826 -2.287 -3.744; H 1.062 -2.346 -3.629; H 1.405 -0.359 -5.009; H 2.778 0.154 -4.018; H -0.168 0.055 -3.205; H 0.968 1.396 -2.958; H 1.550 -2.231 -1.296; H 3.021 -1.272 -1.557; C -3.406 -0.173 2.598; C -2.369 -0.385 3.692; C -1.118 -0.637 2.888; O -1.249 0.236 1.736; C -2.642 0.630 1.569; H -3.712 -1.132 2.176; H -4.297 0.352 2.941; H -2.259 0.514 4.303; H -2.601 -1.222 4.350; H -1.058 -1.667 2.529; H -0.186 -0.379 3.383; H -2.931 0.422 0.542; H -2.688 1.705 1.744"}}, {"species": "Cl", "name": "chlorine atom", "formula": "Cl", "smiles": "[Cl]", "spin": "doublet", "⟨S²⟩_in_ωB97M-V": 0.752}], "run_times": ["search over shapes, conformers and spins, with the learned potential OrbMol-v2, 2 runs (30 to 31 atoms): 555 to 665 s each on 4 vCPUs (AMD EPYC).", "PBE0-D3(BJ) relaxations and vibrations, in the DFT code, 2 runs (30 to 31 atoms): 2,020 to 2,385 s each on 16 vCPUs (AMD EPYC).", "single points in four functionals, with PBE0's charges and bond orders, in the DFT code, 4 runs (30 to 31 atoms): 311 to 624 s each on 16 vCPUs (AMD EPYC).", "PBE0-D3(BJ) relaxations and vibrations, in the DFT code (1 atoms): 5 s on 4 vCPUs (Intel Xeon).", "single points in four functionals, with PBE0's charges and bond orders, in the DFT code (1 atoms): 7 s on 4 vCPUs (Intel Xeon).", "PBE0 single points without and with spin–orbit coupling, in the DFT code, 2 runs (30 to 31 atoms): 132 to 140 s each on 16 vCPUs (AMD EPYC).", "PBE0 single points without and with spin–orbit coupling, in the DFT code (2 atoms): 3 s on 4 vCPUs (AMD EPYC).", "PBE0-D3(BJ) single points of the two unrelaxed fragments, in the DFT code (30 atoms): 35 s on 8 vCPUs (AMD EPYC)."]}